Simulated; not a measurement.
{"formula": "Pr5Rh4Sn10", "space_group": "P4/mbm", "property": "Bader charges", "method": {"name": "r²SCAN, with Bader's analysis of the density", "program": "our DFT code", "known_error": "In our tests on ten compounds of lanthanides with 4f in the core, our DFT code's charge on the lanthanide was 0.03 to 0.08 e higher than VASP's, and no other element's differed by more."}, "notes": ["Sites are numbered by element in the order of the structure's list, and are given only where an element's atoms differ by 0.05 e or more.", "A Bader charge is not an oxidation state: in a salt it's usually smaller, and in an alloy it also counts how the atoms share the space.", "Our own script averages the atoms' charges, and gives any maximum of the density on a bond between two like atoms of a non-metal or metalloid to those atoms.", "Electrons between the atoms, as in an electride, count as an atom's unless the density has a maximum there.", "The values leave out spin–orbit coupling.", "The remaining notes are on the crystal's structure and ground state.", "Pr is calculated as trivalent, with its 4f electrons held in the core, so their moment and levels are left out. Its PAW file is pslibrary's, regenerated with an added f projector that was set by agreement with VASP.", "The ground state's values with spin–orbit coupling are our DFT code's without it, plus the changes that VASP finds in r²SCAN, since our DFT code can't add it with our PAW files that hold 4f electrons in the core."], "structure": {"cell": {"a": 14.153, "c": 4.649}, "sites": [["Pr", "2a", 0, 0, 0], ["Pr", "4h", 0.1098, 0.6098, 0.5], ["Pr", "4h", 0.322, 0.822, 0.5], ["Rh", "8i", 0.0282, 0.2447, 0], ["Sn", "4g", 0.4295, 0.9295, 0], ["Sn", "8i", 0.1535, 0.8012, 0], ["Sn", "8j", 0.0018, 0.1648, 0.5]], "relaxed_in": "r²SCAN", "starting_structure": "a calculated one from the Materials Project"}, "values": {"mean_charges_e": {"Pr": 1.48, "Rh": -1.1, "Sn": -0.3}, "charges_of_unlike_sites_e": {"Pr1": 1.46, "Pr2": 1.51, "Pr3": 1.45, "Sn1": -0.68, "Sn2": -0.29, "Sn3": -0.11}, "mean_basin_volumes_Å3": {"Pr": 22.3, "Rh": 22.6, "Sn": 26.4}}, "ground_state": {"method": "r²SCAN", "program": "our DFT code", "energy_above_hull_meV_per_atom": 0, "magnetic_order_without_4f_moments": "none"}, "run_times": {"this_property": ["Our DFT code, r²SCAN single point with Bader charges (38 atoms, 108 k-points): 48 s on 16 vCPUs (AMD EPYC)."]}}